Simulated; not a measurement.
{"formula": "K2U3N6", "space_group": "C2/m", "property": "orbital make-up of the electronic states", "method": {"name": "r²SCAN, with Löwdin's projections of the states", "program": "our DFT code", "known_error": "In our tests on 61 crystals, our DFT code and VASP agreed within 0.05 eV on a centre and 1 point on a share nine times in ten, but another choice of orbitals often changes a share by 10 to 60% of itself, and typically moves a centre by 0.1 eV, or by 0.3 for an early metal's d and 0.7 for a metal's p."}, "notes": ["Our DFT code projects the states on free atoms' orbitals, made orthogonal by Löwdin's method, and our own script averages over energy, so counts and shares are approximate.", "A shell's centre is the mean energy of the middle 80% of its filled states, over all its element's atoms, and its marks are the means around their 10% and 90% points. Its count includes its share of the bonds, so a formally empty shell has one too.", "What a shell has below the lowest energy that is counted, as in the 2s bands of N, O and F, is left out, so its count can be short.", "Energies are from the valence-band top, and states are counted down to −12 eV, or −17 for K 3p. A shell may have gaps between its marks, so its centre is a mean and needn't be a level. Weight in a distant band can pull a mark far out, and the centre too.", "In reality the 5f states of U are much changed by spin–orbit coupling and by correlation, which are left out, so their figures are only a rough guide.", "The shares of the highest filled and the lowest empty state are means over any states that are degenerate with them. Those within 0.3 eV can differ, since a flatter band nearby can outweigh that state.", "The rest of the states lies in shells that aren't named, such as most elements' outer s, or in no orbital, as between the atoms. Most metals' empty p shells aren't projected on, so their neighbours' counts and shares take in part of that weight.", "The d shell of U is wide enough to take in part of the neighbours' states, so its weight in the filled states can be too high.", "The remaining notes are on the crystal's structure and ground state.", "A partly filled 5f shell has several states in r²SCAN, and a calculation can end in one that is up to 0.1 eV per atom above the lowest, with another gap and another ranking of the magnetic orders. In our tests against measurement, r²SCAN bound U₂N₃ too strongly, by 0.12 to 0.15 eV per atom, though it had UN's formation energy right.", "The ground state's moments on uranium are the spins alone, without the orbital moments that spin–orbit coupling brings. The real moments on uranium, and their order, may be quite different, or they may vanish.", "r²SCAN puts the filled 5f levels of uranium too high and the empty ones too low, so the real gap may be much wider than r²SCAN's.", "The ground state's two gaps alone don't show whether spin–orbit coupling has inverted the bands.", "With spin–orbit coupling a gap in r²SCAN is usually too narrow, unless the bands are inverted, so it needn't be nearer the real one than the gap without.", "r²SCAN can choose the wrong magnetic order, or give one to a crystal that really has none."], "structure": {"cell": {"a": 6.07, "b": 10.587, "c": 6.747, "beta": 106.88}, "sites": [["K", "4g", 0, 0.1666, 0], ["U", "2c", 0, 0, 0.5], ["U", "4h", 0, 0.333, 0.5], ["N", "4i", 0.2655, 0, 0.352], ["N", "8j", 0.2108, 0.1674, 0.6504]], "relaxed_in": "r²SCAN", "starting_structure": "a calculated one from the Alexandria database"}, "values": {"filled_shells": {"K 3p": {"electrons_per_atom": 6.0, "centre_eV": -14.92, "lower_mark_eV": -15.2, "upper_mark_eV": -14.7}, "U 6d": {"electrons_per_atom": 1.8, "centre_eV": -3.58, "lower_mark_eV": -5.0, "upper_mark_eV": -2.1}, "U 5f": {"electrons_per_atom": 2.6, "centre_eV": -1.81, "lower_mark_eV": -3.4, "upper_mark_eV": 0.0}, "N 2p": {"electrons_per_atom": 3.8, "centre_eV": -2.88, "lower_mark_eV": -4.3, "upper_mark_eV": -1.7}}, "shares_within_0.3_eV_of_the_valence_band_top_percent": {"U 5f": 95, "N 2p": 3, "the rest": 2}, "shares_within_0.3_eV_of_the_conduction_band_bottom_percent": {"U 5f": 94, "U 6d": 3, "N 2p": 2, "the rest": 2}, "shares_of_the_highest_filled_state_percent": {"U 5f": 96, "N 2p": 3, "the rest": 1}, "shares_of_the_lowest_empty_state_percent": {"U 5f": 93, "N 2p": 3, "U 6d": 1, "the rest": 3}}, "ground_state": {"method": "r²SCAN", "program": "our DFT code", "energy_above_hull_meV_per_atom": 47, "magnetic_order": "antiferromagnetic"}, "notes_on_the_results": {"notes": ["The highest energy at which K 3p holds most of the states is −14.74 eV, with no empty range between that and the next filled states."]}, "run_times": {"this_property": ["Our DFT code, r²SCAN single point with density of states (11 atoms, 180 k-points, 1,089-point k-mesh for the density of states, spin-polarised): 2.7 min on 16 vCPUs (Intel Xeon)."]}}